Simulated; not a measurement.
{"formula": "Ho3ScO6", "space_group": "R-3", "property": "refractive index and optical absorption", "method": {"name": "r²SCAN by independent particles, moved to HSE06's gap, without excitons, local fields, phonons or spin–orbit coupling", "program": "our DFT code"}, "notes": ["The 4f electrons of Ho are held in the core, so every transition from or to them is missing, and the real crystal can absorb light below these onsets.", "The onsets share the error of HSE06's gap. In our tests on 19 crystals other than halides to which it gave over 6 eV, HSE06 missed the measured gap, mostly an edge of absorption, by 0.65 eV on average, and was usually too narrow.", "The remaining notes are on the crystal's structure and ground state.", "Ho is calculated as trivalent, with its 4f electrons held in the core, so their moment and levels are left out. Its PAW file is pslibrary's, regenerated with an added f projector that was set by agreement with VASP.", "The gap in r²SCAN is usually too narrow, but the 4f levels that are left out, above all Pr's and Tb's, can really lie inside a wide gap, and make the real one narrower still."], "values": {"refractive_index_at_long_wavelengths": 1.91, "electronic_permittivity": 3.66, "refractive_index_at_589_nm": 1.94, "refractive_index_at_589_nm_by_polarisation": {"across c": 1.95, "along c": 1.94}, "birefringence_at_long_wavelengths": 0.007, "birefringence_at_589_nm": 0.007, "abbe_number": 46, "onset_of_direct_absorption_at_1_per_μm_eV": 6.15, "onset_above_band_gap_eV": 0.06, "onset_of_direct_absorption_at_10_per_μm_eV": 6.65, "direct_absorption_at_589_nm_per_μm": 0, "efficiency_of_an_ideal_solar_cell_0.5_μm_thick_by_direct_absorption_percent": 0.0}, "structure": {"cell": {"a": 9.386, "c": 10.886}, "sites": [["Ho", "18f", 0.0412, 0.2669, 0.2057], ["Sc", "3a", 0, 0, 0], ["Sc", "3b", 0, 0, 0.5], ["O", "18f", 0.027, 0.2102, 0.4032], ["O", "18f", 0.0279, 0.1859, 0.8788]], "relaxed_in": "r²SCAN", "starting_structure": "a calculated one from the Materials Project"}, "ground_state": {"method": "r²SCAN", "program": "our DFT code", "energy_above_hull_meV_per_atom": 0, "magnetic_order_without_4f_moments": "none"}, "notes_on_the_results": {"notes": ["Every transition is moved up by 1.02 eV, which makes the least direct gap 6.09 eV, as in HSE06. That is also its band gap.", "The transition across r²SCAN's least direct gap, at Γ, is allowed: its Kane energy 2|p|²/m is 2.33 eV, as a mean over polarisations (3.5 across c and 0.00 along c). That is summed over the 2 transitions within about 0.03 eV of the lowest.", "Some polarisation reaches 1 per μm at 6.12 eV, and at 6.53 eV all of them do, a spread of 0.41 eV. By axis, it is first reached at 6.12 eV across c and 6.53 eV along c.", "Up to 13 eV, the mean ε₂, smoothed, has peaks of 5.1 at 8.1 eV and 5.9 at 10.1 eV."], "on_the_method": {"known_error": "We have no test with 4f electrons held in the core, and in our tests on 54 other crystals with direct gaps over 1.2 eV, it missed the refractive index measured below the gap by 3% on average."}}, "run_times": {"this_property": ["Our DFT code, HSE06 single point with band energies (20 atoms, 3×3×3 k-mesh, bands at 5 k-points): 2.4 min on 16 vCPUs (AMD EPYC).", "Our DFT code, r²SCAN single point with independent-particle optics, 2 runs (20 atoms, 54 k-points): 21 s (1 k-point for the optics, 78 empty bands) and 7.8 min (100 empty bands) on 4 vCPUs (AMD EPYC).", "Together these used 72 vCPU-minutes."]}}